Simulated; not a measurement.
{"formula": "Ag2UO2F4", "space_group": "C2/m", "property": "Bader charges", "method": {"name": "r²SCAN, with Bader's analysis of the density", "program": "our DFT code", "known_error": "In our tests on over 100 crystals, our DFT code's and VASP's mean charges of an element differed by 0.01 e in the median, and by about 0.3 e at most, in perchlorates, where our DFT code's match a calculation with all the electrons."}, "notes": ["A Bader charge is not an oxidation state: in a salt it's usually smaller, and in an alloy it also counts how the atoms share the space.", "Our own script averages the atoms' charges, and gives any maximum of the density on a bond between two like atoms of a non-metal or metalloid to those atoms.", "The values leave out spin–orbit coupling.", "The remaining notes are on the crystal's structure and ground state.", "Where empty 5f levels set the gap, that in r²SCAN can be far narrower than a hybrid functional's, and we haven't tested it against measurement.", "With spin–orbit coupling a gap in r²SCAN is usually too narrow, so it needn't be nearer the real one than the gap without."], "structure": {"cell": {"a": 9.833, "b": 6.408, "c": 4.077, "beta": 98.73}, "sites": [["Ag", "4i", 0.3596, 0, 0.645], ["U", "2a", 0, 0, 0], ["O", "4i", 0.1293, 0, 0.3715], ["F", "8j", 0.1067, 0.2813, 0.8444]], "relaxed_in": "r²SCAN", "starting_structure": "a calculated one from the Alexandria database"}, "values": {"mean_charges_e": {"Ag": 0.82, "U": 3.15, "O": -0.96, "F": -0.72}, "mean_basin_volumes_Å3": {"Ag": 18.4, "U": 14.4, "O": 13.1, "F": 12.4}}, "ground_state": {"method": "r²SCAN", "program": "our DFT code", "energy_above_hull_meV_per_atom": 15, "magnetic_order": "none"}, "run_times": {"this_property": ["Our DFT code, r²SCAN single point with Bader charges (9 atoms, 320 k-points): 36 s on 4 vCPUs (Intel Xeon)."]}}